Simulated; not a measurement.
{"formula": "Y2RuPt", "space_group": "P4/mmm", "property": "electric field gradients and quadrupole couplings", "method": {"name": "r²SCAN", "program": "dft", "known_error": "These runs use's own PAW data, which differ from the ground state's."}, "notes": ["The gradients are for atoms at rest. Vzz is the tensor's principal value of largest size. A coupling is the size of eQVzz/h, for the isotope's tabulated quadrupole moment Q (Stone, IAEA, INDC(NDS)-0833, 2021).", "Spin–orbit coupling is left out, which can move the gradients at and beside Pt. In our tests it moved some heavy elements' by next to nothing, and Bi's in Bi₂Se₃ by over half.", "We haven't compared a gradient at Pt with measurement, so the known error doesn't cover it."], "caution": "Some of these results are doubtful; see the notes after them.", "values": {"sites": {"Y": {"Vzz_1e21_V_per_m2": 2.64, "asymmetry": 0.0}, "Ru": {"Vzz_1e21_V_per_m2": 2.6, "asymmetry": 0.0, "isotope": "101Ru", "quadrupole_coupling_size_MHz": 29.0, "highest_NQR_line_MHz": 8.69}, "Pt": {"Vzz_1e21_V_per_m2": -17.0, "asymmetry": 0.0, "Vzz_axis": "along c"}}}, "structure": {"cell": {"a": 3.464, "c": 6.753}, "sites": [["Y", "2g", 0, 0, 0.2443], ["Ru", "1c", 0.5, 0.5, 0], ["Pt", "1d", 0.5, 0.5, 0.5]], "relaxed_in": "r²SCAN", "starting_structure": "a calculated one from the Alexandria database"}, "ground_state": {"method": "r²SCAN", "program": "dft", "energy_above_hull_meV_per_atom": 0, "magnetic_order": "none"}, "notes_on_the_results": {"notes": ["By Löwdin's projections in the DFT code, Pt's d orbitals hold 9.06 electrons, and dxy + dx²−y² − (dxz + dyz)/2 − dz² is +0.06, with z along the axis of Vzz. These counts move charge from anions to cations, so they compare only between sites with like neighbours, and to about 0.03 electron. A positive imbalance makes Vzz more positive, but uneven p orbitals, which aren't counted, often outweigh it.", "The gradient at Pt is what is left of large parts that cancel.", "At Y and Ru, a coarser mesh of k-points may change the gradient by up to a quarter, or by 0.04 × 10²¹ V/m² where it is small.", "The remaining notes are on the crystal's structure and ground state.", "Learned potentials relaxed some other structures of this formula and put them higher, and DFT didn't calculate them, so one may still be lower."]}, "run_times": {"this_property": ["r²SCAN single point with electric field gradients (4 atoms, 12,288 k-points): 50 s on 4 vCPUs (Intel Xeon).", "r²SCAN single point with electric field gradients on a coarser k-mesh as a check (4 atoms, 4,800 k-points): 48 s on 4 vCPUs (Intel Xeon).", "r²SCAN single point (4 atoms, 2,560 k-points): 18 s on 4 vCPUs (AMD EPYC).", "Together these used 7.7 vCPU-minutes."]}}